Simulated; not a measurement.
{"formula": "Y2Si2O7", "space_group": "C2/m", "property": "thermal expansion", "method": {"name": "the quasi-harmonic approximation to first order (Grüneisen's relation), by finite displacements in r²SCAN", "program": "The DFT code for the forces and stresses, with our own scripts for the phonons and their sums", "known_error": "In our test of r²SCAN on 31 insulators without moments, mostly simple and all bonded in three dimensions, which left out unsettled results, the mean coefficient near 300 K was typically 9% from the measured one, and nine in ten were within 20%."}, "notes": ["Wavevectors q are in the reciprocal axes of the conventional cell.", "The remaining notes are on the crystal's structure and ground state.", "The gap in r²SCAN is typically 20 to 30% too narrow, by our tests."], "caution": "Some of these results are doubtful; see the notes after them.", "structure": {"cell": {"a": 6.884, "b": 8.992, "c": 4.732, "beta": 101.8}, "sites": [["Y", "4g", 0, 0.3065, 0], ["Si", "4i", 0.2179, 0, 0.4128], ["O", "2c", 0, 0, 0.5], ["O", "4i", 0.3798, 0, 0.7144], ["O", "8j", 0.2357, 0.1489, 0.2224]], "relaxed_in": "r²SCAN", "starting_structure": "a measured one from the Crystallography Open Database"}, "values": {"mean_linear_expansion_at_300_K_1e-6_per_K": null}, "ground_state": {"method": "r²SCAN", "program": "dft", "energy_above_hull_meV_per_atom": 0, "magnetic_order": "none"}, "notes_on_the_results": {"notes": ["The expansion isn't settled, since its modes vary too much over the zone: a set of wavevectors and a finer one give mean linear coefficients of 1.4 and 1.6 × 10⁻⁶/K, and differ by up to 0.7 in one direction. The numbers that follow may be far off, and aren't counted as results. The phonons are frozen waves at 4 special wavevectors, in supercells of up to 44 atoms, with the crystal pulled and pushed by up to 0.8%. As a check, a set that samples the zone more coarsely (2 special wavevectors, in supercells of up to 22 atoms) gives a mean coefficient of 1.4 × 10⁻⁶/K and a mean Grüneisen parameter of 0.27, both at 300 K. In one direction the two sets' coefficients differ by up to 0.7 × 10⁻⁶/K. Both sets were chosen from the lattice alone, since none of the learned potentials could guide the choice.", "At 300 K the mean linear coefficient is 1.6 × 10⁻⁶/K: 2.8 along a, 2.3 along b and −0.5 along c. The mean coefficient is 0.7 at 200 K, 2.2 at 400 K, 2.6 at 500 K, 3.0 at 700 K, 3.3 at 1000 K and 3.4 at 1300 K, and averages 2.8 from 300 to 1000 K. The modes and the stiffness are kept as at 0 K, so above 300 K a real crystal's coefficient usually rises further than these do. At 100 K these wavevectors give −0.6, which may be far off, since they stand poorly for the lowest modes.", "At 300 K the coefficient is the mean Grüneisen parameter, 0.32, times the heat capacity, 2.17 J/(K cm³), over three times the bulk modulus, 142.9 GPa by Reuss's bound, all at the volume that zero-point motion gives at 0 K. The first two multiply to the thermal pressure coefficient, by which the pressure rises at fixed volume: 0.69 MPa/K. The full quasi-harmonic approximation, which lets the crystal soften as it swells and here, as a simplification, takes each frequency as a straight line in the strain, gives 1.6 × 10⁻⁶/K, and in insulators tends to overshoot.", "The lowest third of the modes, at 164 cm⁻¹ on average and with 46% of their kinetic energy on O, have a Grüneisen parameter of −0.42, and add −1.0 × 10⁻⁶/K to the mean coefficient. For the middle third (380 cm⁻¹, 76% on O) those are 1.03 and 1.9, and for the highest (803 cm⁻¹, 69% on O) 0.78 and 0.7. In the coarser set of wavevectors the parameters differ from these by up to 0.12, and the frequencies by up to 1%.", "Modes with a negative Grüneisen parameter, which stiffen as the crystal swells, take 1.7 × 10⁻⁶/K from the mean coefficient, which is 51% of what the rest adds. In the coarser set that share is 60%. They lie at 116 cm⁻¹ on average, with 57% of their kinetic energy on O.", "In so low a symmetry the expansion's principal directions needn't be the cell's axes. The three principal coefficients are −0.5, 2.3 and 3.1 × 10⁻⁶/K at 300 K. The lowest lies at 75° to a, 90° to b and 3° to c, and the highest at 15° to a, 90° to b and 87° to c. At that rate β changes by −0.06° for each 1000 K.", "Zero-point motion changes the static crystal's volume by +0.56%, and warming to 300 K by a further +0.02%, which makes 13.11 Å³ per atom. That takes the bulk modulus from the static crystal's 144.9 GPa to 142.8. The heat capacity at 300 K is 17.1 J/(K·mol of atoms) at constant volume, and 17.1 at constant pressure.", "The calculated modes' frequencies follow, in cm⁻¹ at the volume of 0 K, with each one's Grüneisen parameter under an even pressure in brackets. At q = (1/2, 0, 0), which stands for 25.0% of the zone: 90 (−3.86), 99 (−0.60), 102 (−0.10), 134 (0.57), 155 (−1.65), 184 (0.30), 192 (1.02), 193 (−0.52), 196 (0.75), 220 (0.84), 227 (−0.66), 250 (0.11), 295 (1.45), 324 (2.43), 343 (2.09), 352 (0.07), 410 (0.46), 416 (1.59), 423 (1.21), 444 (1.09), 466 (0.08), 478 (0.11), 506 (0.62), 561 (1.05), 569 (0.78), 654 (0.54), 851 (1.03), 875 (1.10), 904 (0.95), 934 (1.03), 948 (1.07), 950 (0.98), 1116 (0.66). At q = (0, 1/2, 0), which stands for 25.0% of the zone: 58 (−2.07), 85 (0.92), 104 (−1.04), 128 (−0.33), 163 (−1.39), 172 (−0.02), 181 (0.17), 190 (−1.02), 209 (1.44), 244 (1.64), 248 (−0.33), 258 (0.90), 262 (0.63), 345 (2.00), 357 (0.13), 379 (0.06), 382 (1.32), 396 (1.92), 417 (1.60), 470 (0.13), 474 (0.07), 485 (0.73), 489 (1.18), 503 (0.80), 565 (0.92), 667 (0.49), 842 (1.03), 888 (1.11), 912 (1.14), 915 (0.88), 945 (1.11), 1004 (0.89), 1080 (0.65). At q = (1/2, 0, −1/2), which stands for 25.0% of the zone: 105 (−1.43), 108 (−3.45), 116 (−1.00), 138 (0.25), 140 (−0.17), 177 (0.14), 181 (0.40), 187 (0.12), 214 (0.04), 229 (−0.66), 238 (1.66), 268 (0.81), 287 (1.01), 295 (−0.18), 318 (2.28), 362 (1.80), 381 (0.77), 420 (1.67), 425 (1.35), 431 (1.49), 466 (0.28), 518 (0.75), 518 (0.09), 538 (0.56), 540 (0.74), 644 (0.41), 840 (1.05), 886 (1.08), 909 (1.01), 926 (1.03), 928 (1.00), 987 (1.03), 1092 (0.63). At q = (0, 1/2, 1/2), which stands for 25.0% of the zone: 72 (−6.59), 107 (−0.35), 133 (−0.75), 144 (0.54), 146 (−2.01), 161 (0.40), 174 (0.04), 206 (−0.31), 214 (−0.36), 222 (1.35), 231 (0.58), 278 (1.16), 282 (1.46), 323 (2.26), 344 (0.10), 346 (0.36), 357 (0.99), 402 (1.67), 426 (1.60), 437 (1.51), 472 (0.24), 494 (0.71), 512 (0.23), 535 (0.89), 542 (0.60), 665 (0.40), 849 (1.02), 882 (1.02), 904 (1.13), 915 (1.14), 925 (0.91), 1011 (0.98), 1083 (0.63).", "In DFT the crystal has no imaginary mode at the wavevectors that were calculated for these numbers, at the volume that it has at rest. But in the learned potentials PET-OMAD, PET-MAD and PET-OMat, which relax the structure in place of DFT, the crystal has imaginary modes of 43i, 38i and 42i cm⁻¹ at rest or under a slight strain. None of the distortions that DFT tried, which a separate search in learned potentials chose and which were frozen in with nothing relaxed, lowers its energy by as much as 0.3 meV per atom. If it has a very soft mode after all, so few wavevectors miss what that adds. Left out are defects, melting and other changes of phase, and any anharmonicity beyond the modes' shift with strain.", "A separate calculation of its harmonic spectrum, by frozen waves, found no imaginary mode at its own wavevectors."]}, "run_times": {"this_property": ["The learned potential PET-OMAD, relaxation, and quasi-harmonic phonons in supercells (11-atom unit cell): 2.5 min on 4 vCPUs (Intel Xeon).", "The learned potential PET-MAD, relaxation, and quasi-harmonic phonons in supercells (11-atom unit cell): 2.4 min on 4 vCPUs (Intel Xeon).", "The learned potential PET-OMat, relaxation, and quasi-harmonic phonons in supercells (11-atom unit cell): 1.9 min on 4 vCPUs (Intel Xeon).", "The learned potential PET-MAD, search for soft phonons and shears in small supercells, with nothing relaxed (11-atom unit cell, 6 irreducible q-points): 52 s on 4 vCPUs (AMD EPYC).", "The learned potential PET-OMat, search for soft phonons and shears in small supercells, with nothing relaxed (11-atom unit cell, 6 irreducible q-points): 37 s on 4 vCPUs (AMD EPYC).", "r²SCAN single point, 312 runs: from 7 s (22 atoms, 147 k-points) to 22 s (44 atoms, 3×3×3 k-mesh) on 16 vCPUs (AMD EPYC), summing to 79 min.", "r²SCAN single point, 336 runs: from 10 s (11 atoms, 196 k-points) to 30 s (22 atoms, 36 k-points) on 4 vCPUs (AMD EPYC), summing to 1.8 h.", "Together these used 29 vCPU-hours."]}}